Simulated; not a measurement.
{"formula": "CrCoAlB2", "space_group": "Amm2", "property": "electric field gradients and quadrupole couplings", "method": {"name": "r²SCAN", "program": "dft", "known_error": "In our tests on 74 crystals, none a known magnet or with a U, 83 quadrupole couplings lay typically 10% from the measured ones, but small ones can be far off, and in four salts with nearly degenerate d orbitals Fe's Mössbauer splittings were mostly 1.6 to 3 times too large."}, "notes": ["The gradients are for atoms at rest. Vzz is the tensor's principal value of largest size. A coupling is the size of eQVzz/h, for the isotope's tabulated quadrupole moment Q (Stone, IAEA, INDC(NDS)-0833, 2021). A site's number counts its element's sites in the structure's order.", "The gradients are those of the magnetic state, whose order, uneven filling of the orbitals or slight distortion can give a site a gradient or an asymmetry that the structure's symmetry forbids. Where it makes a site's atoms differ, the largest is given. An NQR line leaves out the hyperfine field of that order, which would split it.", "The remaining notes are on the crystal's structure and ground state.", "r²SCAN puts the magnetic metals Cr, Fe and Co too low in energy beside many of their compounds, so one that has been made can seem unstable, most of all where that element is among its competing phases.", "r²SCAN can give a metal moments that are too large, or that the real one lacks, and can choose the wrong order."], "caution": "Some of these results are doubtful; see the notes after them.", "values": {"sites": {"Cr": {"Vzz_1e21_V_per_m2": -2.35, "asymmetry": 0.51, "isotope": "53Cr", "quadrupole_coupling_size_MHz": 8.52, "highest_NQR_line_MHz": 4.44}, "Co": {"Vzz_1e21_V_per_m2": -1.87, "asymmetry": 0.04, "isotope": "59Co", "quadrupole_coupling_size_MHz": 19.0, "highest_NQR_line_MHz": 4.08}, "Al": {"Vzz_1e21_V_per_m2": -1.29, "asymmetry": 0.13, "Vzz_axis": "along c (towards a neighbouring B)", "isotope": "27Al", "quadrupole_coupling_size_MHz": 4.56, "highest_NQR_line_MHz": 1.36}, "B1": {"Vzz_1e21_V_per_m2": 0.79, "asymmetry": 0.4, "isotope": "11B", "quadrupole_coupling_size_MHz": 0.777, "highest_NQR_line_MHz": 0.399}, "B2": {"Vzz_1e21_V_per_m2": 0.17, "asymmetry": 0.01, "isotope": "11B", "quadrupole_coupling_size_MHz": 0.165, "highest_NQR_line_MHz": 0.083}}}, "structure": {"cell": {"a": 2.916, "b": 2.888, "c": 10.992}, "sites": [["Cr", "2a", 0, 0, 0], ["Co", "2a", 0, 0, 0.3003], ["Al", "2b", 0.5, 0, 0.6522], ["B", "2b", 0.5, 0, 0.4433], ["B", "2b", 0.5, 0, 0.8551]], "relaxed_in": "r²SCAN", "starting_structure": "a calculated one from the Open Quantum Materials Database"}, "ground_state": {"method": "r²SCAN", "program": "dft", "energy_above_hull_meV_per_atom": 111, "magnetic_order": "antiferromagnetic"}, "notes_on_the_results": {"notes": ["By Löwdin's projections, Al's p orbital along the axis of Vzz holds 0.70 electrons, and the two across it 0.76 each on average. These counts move charge from anions to cations, so they compare only between sites with like neighbours, and to about 0.03 electron. In our tests an imbalance of under 0.2 electron followed the gradient poorly.", "At Cr, Co, B1 and B2, a coarser mesh of k-points may change the gradient by up to a quarter, or by 0.04 × 10²¹ V/m² where it is small.", "The remaining notes are on the crystal's structure and ground state.", "Against the structure on which the magnetic orders were first compared, the lowest one's relaxation strains the crystal by up to 1.0% and shifts atoms by up to 0.07 Å."]}, "run_times": {"this_property": ["r²SCAN single point with electric field gradients, 2 runs (10 atoms, spin-polarised): 86 s (2,268 k-points) and 87 s (4,761 k-points) on 16 vCPUs.", "r²SCAN single point (10 atoms, 1,008 k-points, spin-polarised): 74 s on 16 vCPUs (Intel Xeon).", "Together these used 66 vCPU-minutes."]}}